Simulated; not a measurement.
{"formula": "YOs2", "space_group": "P6_3/mmc", "property": "relaxed structure and ground state", "method": {"name": "revPBE+D3", "program": "dft", "in_general": "The crystal is relaxed with density functional theory in a plane-wave PAW code, using revPBE+D3, with spin. That is revPBE, a GGA functional, with the D3(BJ) correction for dispersion forces. DFT starts from a learned potential's guess (PET-MAD or PET-OMat) where that lies near the starting structure, and from the starting structure too where the guess goes far. A few collinear magnetic orders are tried wherever a moment survives, and the relaxation keeps the starting symmetry unless such an order lowers it. All this is at 0 K, for perfectly ordered crystals, without zero-point energy, spin–orbit coupling or a Hubbard U."}, "structure": {"cell": {"a": 5.268, "c": 8.757}, "sites": [["Y", "4f", "1/3", "2/3", 0.0654], ["Os", "2a", 0, 0, 0], ["Os", "6h", 0.8284, 0.6568, 0.25]], "relaxed_in": "revPBE+D3", "starting_structure": "a calculated one from the Materials Project", "before_relaxation": {"space_group": "P6_3/mmc", "cell": {"a": 5.278, "c": 8.931}, "sites": [["Y", "4f", "1/3", "2/3", 0.0657], ["Os", "2a", 0, 0, 0], ["Os", "6h", 0.8288, 0.6576, 0.25]]}}, "values": {"volume_Å3_per_atom": 17.54, "density_g_per_cm3": 14.81, "formation_energy_eV_per_atom": -0.279, "band_gap_eV": 0.0, "magnetic_order": "none"}, "notes_on_the_results": {"notes": ["Relaxed YOs₂: space group P6_3/mmc, 12 atoms in the primitive cell, 17.54 Å³ per atom, 14.81 g/cm³", "Neighbours: Y has 12 Os (6 at 3.09, 3 at 3.10 and 3 at 3.13 Å) and 4 Y (1 at 3.23 and 3 at 3.25 Å). Os1 has 6 Os at 2.69 Å and 6 Y at 3.10 Å [icosahedron]. Os2 has 6 Os (2 at 2.56, 2 at 2.69 and 2 at 2.71 Å) and 6 Y (4 at 3.09 and 2 at 3.13 Å) [icosahedron].", "Formation energy: −0.279 eV per atom, from hcp Y (space group P6_3/mmc) and hcp Os (space group P6_3/mmc).", "Magnetism: no moments. No lower state came from starting with parallel or opposed spins.", "Band gap (revPBE+D3): none, so it is a metal. The density of states at the Fermi level, averaged over about 0.1 eV, is 1.05 per eV per atom."]}, "run_times": {"this_calculation": ["revPBE+D3 single point, 17 runs (12 atoms): from 6 s (196 k-points, light settings) to 69 s (196 k-points, spin-polarised, light settings) on 4 vCPUs, summing to 6.8 min.", "revPBE+D3 single point, 2 runs (24 atoms, 96 k-points, spin-polarised, light settings): 20 to 24 s each on 16 vCPUs (Intel Xeon).", "revPBE+D3 relaxation (12 atoms, 245 k-points, 5 steps): 32 s on 4 vCPUs (Intel Xeon).", "revPBE+D3 relaxation (12 atoms, 600 k-points, 5 steps): 13 s on 16 vCPUs (Intel Xeon).", "revPBE+D3 single point with band energies (12 atoms, 320 k-points, bands at 125 k-points): 14 s on 4 vCPUs (AMD EPYC).", "s-dftd3, D3 dispersion energies at several volumes (12 atoms): 1 s on 4 vCPUs (AMD EPYC).", "Together these used 45 vCPU-minutes."]}}